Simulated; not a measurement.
{"formula": "MgTiO3", "space_group": "R-3", "property": "the electronic and static permittivities, Born charges and optical vibrations at Γ", "method": {"name": "the dielectric response, starting from the crystal as relaxed in HSEsol", "program": "our DFT code", "run_in": "HSEsol", "as_run": ["Our DFT code calculated the response to a field and the vibrations at Γ by perturbation theory in HSEsol, for the relaxed crystal. The force constants come from a coarser k-mesh than usual, and are corrected by the change that r²SCAN shows between the two."], "by_quantity": ["birefringence: HSEsol, of the electrons alone, at long wavelengths; in size", "refractive index: HSEsol, of the electrons alone, at long wavelengths"], "in_general": "Perturbation theory gives the electronic permittivity and, except in most magnets, the Born charges. Where it can't take the ground state's functional, another stands in. Harmonic vibrations give the ions' part. Against measurements, r²SCAN's electronic permittivity was typically 5% off (HSE06's 2%), at worst 31% high or 66% low, and the top frequency 3%. Across 120 crystals, r²SCAN's static permittivity was typically 4% off below 20, and 21% above. Our DFT code gives the electrons' response and force constants. A repeat uses VASP. Our own scripts take slopes where runs give only forces or Berry phases, impose symmetry and sum rules, find the modes, and apply Gonze and Lee's formulas."}, "notes": ["Our DFT code calculated the response to a field and the vibrations at Γ by perturbation theory in HSEsol, for the relaxed crystal. The force constants come from a coarser k-mesh than usual, and are corrected by the change that r²SCAN shows between the two."], "structure": {"cell": {"a": 5.012, "c": 13.755}, "sites": [["Mg", "6c", 0, 0, 0.1447], ["Ti", "6c", 0, 0, 0.355], ["O", "18f", 0.0181, 0.3731, 0.9204]], "relaxed_in": "HSEsol", "starting_structure": "a measured one from the Crystallography Open Database"}, "values": {"electronic_permittivity": 4.13, "static_permittivity": 17.2, "refractive_index": 2.032, "birefringence": 0.232, "lowest_optical_vibration_at_Γ_in_cm⁻¹": 232, "highest_vibration_at_Γ_without_the_longitudinal_shift_in_cm⁻¹": 736, "highest_vibration_at_Γ_with_the_longitudinal_shift_in_cm⁻¹": 841}, "notes_on_the_results": {"notes": ["Electronic permittivity ε∞, with the ions held: 4.43 in the plane of a and b and 3.51 along c, with a mean of 4.13. Well below the gap and above the vibrations, the mean gives a refractive index of 2.032, and the birefringence is 0.232, with the lower index for a field along c.", "Born charges in e, as means over directions: Mg +2.37 (principal values +2.23, +2.23 and +2.64), Ti +4.70 (principal values +3.08, +5.51 and +5.51), O −2.35 (principal values −3.56, −2.18 and −1.32).", "Static permittivity, with the ions free and the cell held: 20.0 in the plane of a and b and 11.5 along c, with a mean of 17.2. Of the 13.1 that the ions add to the mean, 4.70 comes from the vibration at 333 cm⁻¹ (kinetic energy 49% Mg and 43% O), 2.80 from that at 282 cm⁻¹ (37% O, 36% Ti and 27% Mg) and 1.93 from that at 312 cm⁻¹ (56% O and 43% Mg). The polar vibrations' mean frequency, weighted by what each adds and taken over inverse squares, is 341 cm⁻¹.", "Optical vibrations at Γ, without the longitudinal shift, run from 232 to 736 cm⁻¹, and number 27. The lowest one's kinetic energy is 76% Ti and 22% Mg, and the highest one's 93% O. With the field that a long polar wave brings, the highest frequency in any direction is 841 cm⁻¹, and that vibration's kinetic energy is 66% O and 28% Ti."]}, "run_times": {"this_calculation": ["Our DFT code, HSEsol DFPT Γ-point phonons with their ground state (10 atoms, 4×4×4 k-mesh): 5.9 min on 16 vCPUs (Intel Xeon).", "Our DFT code, r²SCAN DFPT Γ-point phonons with their ground state, 2 runs (10 atoms): 37 s (4×4×4 k-mesh) and 2.2 min (98 k-points) on 16 vCPUs (Intel Xeon).", "Our DFT code, HSEsol single point (10 atoms, 3×3×3 k-mesh): 9 s on 16 vCPUs (Intel Xeon).", "Our DFT code, HSEsol DFPT permittivity and Born charges with their ground state (10 atoms, 3×3×3 k-mesh, 4×4×4 k-mesh for the field's response in a reduced basis, 3×3×3 k-mesh for the exact exchange in that response): 4.5 min on 16 vCPUs (Intel Xeon).", "Together these used 3.6 vCPU-hours."]}}